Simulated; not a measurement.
{"formula": "Ca3Se2S", "space_group": "P-3m1", "property": "effective masses", "method": {"name": "r²SCAN+rVV10 without spin–orbit coupling or phonons, as the bare bands' conductivity masses, averaged over each edge's carriers at 300 K", "program": "The DFT code and BoltzTraP2 26.3.1", "known_error": "In our tests against HSE06 with spin–orbit coupling, r²SCAN's mean masses were 8% off for the electrons of 12 semiconductors and 13% off for the holes of nine, which were mostly too light."}, "notes": ["A carrier's mass is the harmonic mean over directions.", "The distance to the next band is the least at one k-point, among the states within 0.1 eV of the edge.", "Spin–orbit coupling splits a degenerate valence top, and can make the holes' density-of-states mass lighter.", "The remaining notes are on the crystal's structure and ground state.", "The gap in r²SCAN+rVV10 is typically 20 to 30% too narrow, by our tests."], "structure": {"cell": {"a": 4.122, "c": 10.1}, "sites": [["Ca", "1a", 0, 0, 0], ["Ca", "2d", "1/3", "2/3", 0.341], ["Se", "2d", "1/3", "2/3", 0.8296], ["S", "1b", 0, 0, 0.5]], "relaxed_in": "r²SCAN+rVV10", "starting_structure": "a calculated one from the Open Quantum Materials Database"}, "values": {"electron_mass_mₑ": 0.41, "electron_density_of_states_mass_mₑ": 1.0, "effective_density_of_conduction_states_at_300_K_per_cm3": 2.6e+19, "conduction_bottom_at": "M", "distance_to_the_next_conduction_band_eV": 1.66, "hole_mass_mₑ": 0.75, "hole_masses_by_direction_mₑ": {"in the ab plane": 0.67, "along c": 0.99}, "hole_density_of_states_mass_mₑ": 1.2, "effective_density_of_valence_states_at_300_K_per_cm3": 3.2e+19, "valence_top_at": "Γ", "distance_to_the_next_valence_band_eV": 0.0}, "ground_state": {"method": "r²SCAN+rVV10", "program": "dft", "energy_above_hull_meV_per_atom": 6, "magnetic_order": "none"}, "notes_on_the_results": {"notes": ["Two bands meet at the valence top, to within 5 meV."]}, "run_times": {"this_property": ["r²SCAN+rVV10 single point with band energies, 2 runs (6 atoms, 72 k-points): 9 s (bands at 108 k-points) and 10 s (bands at 50 k-points) on 4 vCPUs (AMD EPYC).", "r²SCAN+rVV10 single point with band energies, 4 runs (6 atoms, 72 k-points): from 6 s (bands at 252 k-points) to 7 s (bands at 320 k-points) on 16 vCPUs (AMD EPYC), summing to 27 s.", "BoltzTraP2, band interpolation and Boltzmann transport (6 atoms, 4 bands, 552 irreducible k-points): 30 s on 4 vCPUs (Intel Xeon).", "Together these used 10 vCPU-minutes."]}}